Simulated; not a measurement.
{"formula": "WAs2O8", "space_group": "C2/m", "property": "refractive index and optical absorption", "method": {"name": "r²SCAN+rVV10 by independent particles, moved to HSE06's gap, without excitons, local fields, phonons or spin–orbit coupling", "program": "dft", "known_error": "In our tests on 54 crystals with direct gaps over 1.2 eV, it missed the refractive index measured below the gap by 3% on average, while Abbe numbers were about a quarter too high, and absorption near the edge was often only half the measured."}, "notes": ["Local fields would lower the index and the absorption most for light polarised perpendicular to its layers. In our tests on four layered semiconductors, that index less the one within the layers was 0.2 to 0.6 too high, so a large birefringence may be half the real one, and a small one many times too small or of the wrong sign. If p, d or f levels of W form a band edge, spin–orbit coupling mixes them, which can brighten a weak or forbidden transition, though not one that parity forbids, and can shrink the spread between polarisations.", "The onsets share the error of HSE06's gap. In our tests on 35 oxides of early transition metals to which it gave over 4 eV, HSE06's gap was always wider than the measured one, mostly an edge of absorption, by 1.0 eV on average.", "Coordinates of k are in the reciprocal axes of the conventional cell.", "The remaining notes are on the crystal's structure and ground state.", "The gap in r²SCAN+rVV10 is typically 20 to 30% too narrow, by our tests."], "structure": {"cell": {"a": 15.398, "b": 5.295, "c": 7.271, "beta": 102.94}, "sites": [["W", "4i", 0.0918, 0, 0.2897], ["As", "4i", 0.3359, 0, 0.9529], ["As", "4i", 0.345, 0, 0.3931], ["O", "4i", -0.0204, 0, 0.2337], ["O", "4i", 0.2285, 0, 0.8843], ["O", "4i", 0.2371, 0, 0.3664], ["O", "4i", 0.3864, 0, 0.1927], ["O", "8j", 0.1065, 0.256, 0.1154], ["O", "8j", 0.103, 0.2507, 0.4883]], "relaxed_in": "r²SCAN+rVV10", "starting_structure": "a guess, made by putting other elements into another crystal's structure, and relaxing or resizing it with learned potentials"}, "values": {"refractive_index_at_long_wavelengths": 1.93, "electronic_permittivity": 3.71, "refractive_index_at_589_nm": 1.97, "refractive_index_at_589_nm_by_polarisation": {"at 4° from c": 1.9, "along b": 1.96, "nearly perpendicular to the bc plane": 2.04}, "birefringence_at_long_wavelengths": 0.136, "birefringence_at_589_nm": 0.14, "abbe_number": 30, "onset_of_direct_absorption_at_1_per_μm_eV": 4.5, "onset_above_band_gap_eV": 0.37, "onset_of_direct_absorption_at_10_per_μm_eV": 5.18, "direct_absorption_at_589_nm_per_μm": 0, "efficiency_of_an_ideal_solar_cell_0.5_μm_thick_by_direct_absorption_percent": 0.0}, "ground_state": {"method": "r²SCAN+rVV10", "program": "dft", "energy_above_hull_meV_per_atom": 69, "magnetic_order": "none"}, "notes_on_the_results": {"notes": ["Every transition is moved up by 1.13 eV, which makes the least direct gap 4.14 eV, as in HSE06. That is also its band gap, to within 0.02 eV.", "The transition across r²SCAN+rVV10's least direct gap, at the zone-boundary point k = (1, 0, 0), is forbidden or nearly so: its Kane energy 2|p|²/m is under 0.01 eV. The first transition at that point whose mean Kane energy is 1 eV or more lies 0.85 eV higher.", "Direct absorption that is under 1 per μm, but can still matter in a thick piece, begins at the least direct gap of 4.14 eV.", "Some polarisation reaches 1 per μm at 4.46 eV, and at 4.85 eV all of them do, a spread of 0.39 eV. The first polarisation lies along b and the last at 33° from a, 90° apart.", "Up to 11 eV, the mean ε₂, smoothed by 0.1 eV, has peaks of 4.8 at 6.9 eV and 4.3 at 10.8 eV."]}, "run_times": {"this_property": ["HSE06 single point with band energies (22 atoms, 36 k-points, bands at 3 k-points): 32 s on 16 vCPUs (AMD EPYC).", "r²SCAN+rVV10 single point with independent-particle optics (22 atoms, 72 k-points, 36-point k-mesh for the optics, 166 bands, k·p interpolation between the k-points): 40 s on 16 vCPUs (AMD EPYC).", "r²SCAN+rVV10 single point with independent-particle optics (22 atoms, 72 k-points, 1 k-point for the optics, 44 empty bands): 21 s on 16 vCPUs (AMD EPYC).", "Together these used 25 vCPU-minutes."]}}